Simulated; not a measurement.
{"formula": "Y2AlCrO6", "space_group": "P2_1/c", "property": "magnetic ground state among collinear orders", "method": {"name": "r²SCAN+U (U = 1 eV on Cr)", "program": "dft", "known_error": "On oxides and halides with a U in our tests, it told rightly whether a magnet has a net moment or is an antiferromagnet in 158 of 184, missed measured ordered moments by 0.3 μB on average, and gave an order to 10 of 11 that really have none. Its competing phases and elements may have used one too. Put on one zero, their energies agreed within 0.13 meV per atom in nine of ten, but about one magnetic run in fifty ended in another state."}, "notes": ["The moments are spins alone, and a site's is that within a sphere whose radius is about 0.4 of its atom's shortest bond.", "In our tests on oxides, the gap in r²SCAN with a U missed measured ones by 0.5 eV on average, and was about as often too wide as too narrow."], "caution": "Some of these results are doubtful; see the notes after them.", "structure": {"cell": {"a": 5.217, "b": 5.436, "c": 9.102, "beta": 124.91}, "sites": [["Y", "4e", 0.265, 0.0611, 0.75], ["Al", "2a", 0, 0, 0], ["Cr", "2d", 0.5, 0, 0.5], ["O", "4e", 0.1481, 0.0293, 0.2442], ["O", "4e", 0.2447, 0.7068, 0.051], ["O", "4e", 0.3443, 0.1963, 0.049]], "relaxed_in": "r²SCAN+U (U = 1 eV on Cr)", "starting_structure": "a calculated one from the Open Quantum Materials Database"}, "values": {"magnetic_order": "antiferromagnetic", "kind_of_order_is_decided_in_this_method": false, "net_moment_μB_per_formula_unit": 0.0, "site_moments_μB": {"Cr": [2.4, -2.4]}, "list_of_orders": [{"order": "the ground state's order (spins opposed in none of the Cr–Cr pairs at 5.22 Å, half at 5.30 Å, all at 5.44 Å and all at 7.46 Å)", "energy_meV_per_magnetic_atom": -0.4}, {"order": "spins opposed in none of the Cr–Cr pairs at 5.22 Å, half at 5.30 Å, all at 5.44 Å and none at 7.46 Å", "energy_meV_per_magnetic_atom": -0.4}, {"order": "parallel spins", "energy_meV_per_magnetic_atom": 0}, {"order": "spins opposed in none of the Cr–Cr pairs at 5.22 Å, half at 5.30 Å, none at 5.44 Å and all at 7.46 Å", "energy_meV_per_magnetic_atom": 0.1}, {"order": "spins opposed in all of the Cr–Cr pairs at 5.22 Å, half at 5.30 Å, all at 5.44 Å and all at 7.46 Å", "energy_meV_per_magnetic_atom": 0.2}]}, "ground_state": {"method": "r²SCAN+U", "program": "dft", "energy_above_hull_meV_per_atom": 3}, "notes_on_the_results": {"notes": ["By their coarse meshes of k-points, the list's energies can be several meV off.", "The lowest orders that were compared lie within 1 meV per magnetic atom of each other, so in this method the crystal would order only below about 10 K, if at all, unless other pairs of spins couple more strongly.", "The magnetic order is undecided, since the lowest states are too close to rank with confidence. One of them has a net moment of 3.0 μB per formula unit, and the values are for another. Spins are parallel out to 5.22 Å, and opposed in half of the Cr–Cr pairs at 5.30 Å and in all at 5.44 Å. The spins form alternating (011) layers, 4.4 Å apart.", "This is the lowest state found from 11 collinear starts. The list's distances and energies, per Cr, are from rougher runs with fewer k-points, on the structure relaxed from parallel spins. With the full k-points, and relaxed only where that promised a gain, this state lies 0.4 meV per Cr below parallel spins. Relaxing this order promised next to no gain, so its structure is the one to which the parallel start relaxed. The gap depends on the order: in r²SCAN+U and on the same k-points, another state, with a net moment of 3.0 μB per formula unit, has a gap that is 0.23 eV narrower. In the rougher runs, an opposed order at −0.4 meV per Cr has a gap in r²SCAN+U that is 0.29 eV wider than parallel spins'. The list leaves out further states, from +0.2 up."]}}